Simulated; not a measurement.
{"fragment": "CH3OH", "formula": "CH4O", "covered_by": "Br*, 6 in the cell, or 5.3 a nm²", "face": "Mo(110)", "about": "Part of a network of reactions for the thermal atomic layer deposition of Mo on itself. The slab was cut from the crystal at rev-vdW-DF2's lattice (a = 3.149 Å), and is 6.7 Å thick, with its lowest 50% of atoms held. In rev-vdW-DF2's tests of this slab with Cl, CO and an adatom, a finer k-mesh than the energies' moved an energy of adsorption by up to 0.03 eV (1.5%), a wider cell (where the site was the same) by 0.02 eV (0.8%), and more held layers by 0.02 eV (0.9%), where the percentages are of those energies' mean size. ", "method": "Plane-wave PAW DFT in our DFT code. rev-vdW-DF2 made the structures and vibrations, from starts that learned potentials proposed, and r²SCAN+rVV10, optB88-vdW and RPBE are single points on those structures. optB88-vdW is close kin to rev-vdW-DF2, so their agreement shows little. RPBE has no dispersion, so it binds large fragments too weakly, to the slab and to each other. A star marks what is adsorbed. Energies are electronic, with no zero-point energy unless they say so. PET-MAD ran with D3 dispersion. The slab is Mo64, with its lowest 32 atoms held, in a cell of 1.12 nm² by 25 Å, with a dipole correction. Its k-mesh is 2×2 shifted for structures and 3×3 for energies, which are extrapolated from a Gaussian smearing of 0.2 eV. Each energy had a search for lower electronic states. rev-vdW-DF2's also tested for a magnet, and the other methods have spin only where it found one. In a bond or a structure the slab's atoms are marked (s) and the layer's (l), and z is from the slab's highest atom under the layer alone. Atoms count as bonded within 1.22 times the sum of their covalent radii plus 0.1 Å, and hollows of different stacking aren't told apart. Wavenumbers are with the slab held still, so by the reduced mass the stretch of a bond to one of its atoms is too low, by up to about half where that atom is much the lighter. The layer is held still too, so the stretch of a heavy atom's bond to one of its light atoms can be several times too low. The layer's copies are spectators, and whatever the equation names is added to them. Every structure has that same count, which stay whole on the slab but are arranged anew, and its energy is taken against the layer alone, as its own search arranged it, which needn't be the lowest way. What is added can squeeze the spectators into the rest of a small cell, which can cost more than on a wide face at this coverage. Only a metal atom that is added, bare or in a complex, may bond to spectators, and not if one of its ligands is their like. Any other bond to one counts as another species, and so as another step. Whether such a layer would form, or last at a process's temperature, isn't tested here.", "the_layer_alone_in_rev-vdW-DF2": {"copies_by_their_bonds": {"Br to 3 Mo": 6}}, "known_errors": ["Against 9 binding energies of H, O and small molecules on Ru, Rh and Ir, derived from measurements, the mean absolute error was 0.33 eV (29% of the mean size) in rev-vdW-DF2, 0.49 (43%) in r²SCAN+rVV10, 0.33 (29%) in optB88-vdW and 0.29 (25%) in RPBE. In rev-vdW-DF2, all of them were too strong. RPBE's error is mostly that of NH₃ and two alkanes, which it binds too weakly or not at all. In rev-vdW-DF2, 7 differences between them of over 0.2 eV (0.61 on average) were 25% off, and 100% had the right sign. So rev-vdW-DF2 missed our pass mark (0.2 eV and 25%, with differences under 50% off and 85% right in sign). Trends between faces are barely tested. No measured case had a halogen, a precursor or a large ligand, or was on Mo or a compound.", "That check is of clean faces. Among spectators only two values were checked, water's binding among O on Ru and CO's barrier to burning among O on Rh (with 0.44 of a layer, against the measured 0.5), and the mean absolute error was 0.18 eV (20% of the mean size) in rev-vdW-DF2, 0.33 (37%) in r²SCAN+rVV10, 0.18 (21%) in optB88-vdW and 0.27 (30%) in RPBE. These are too few for a pass.", "A lower arrangement may exist. A fragment that is no step's reactant has seldom had such a start.", "Of 161 random states and tops on covered faces, a search twice as long from another seed found one lower by over 0.1 eV for 29 (18%), by 1.12 eV at most, and only a higher one for 25. It found one for 1 of the 2 that had none.", "In 14 random cases with no spin in the narrower cells, VASP's r²SCAN+rVV10 gave the saddles' heights over their two ends within 0.008 eV of this program's on average (1.0% of their mean size), and 0.04 eV at worst."], "search": "The learned potential PET-MAD relaxed 72 starts, and then 32 changes to the lowest. Another learned potential relaxed the lowest again. DFT relaxed 5 of the proposed structures.", "reaction": "CH3OH(g) → CH3OH*", "its_energy_eV": {"covered": {"rev-vdW-DF2": -0.66, "r²SCAN+rVV10": -0.8, "optB88-vdW": -0.71, "RPBE": 0.04, "range": "0.84 eV, 152% of their mean size (0.14 eV without RPBE)", "signs": "differ, but only by RPBE's"}, "clean": {"rev-vdW-DF2": -0.84, "r²SCAN+rVV10": -0.96, "optB88-vdW": -0.87, "RPBE": -0.27}}, "rise_from_the_clean_face_eV": {"rev-vdW-DF2": 0.18, "r²SCAN+rVV10": 0.17, "optB88-vdW": 0.16, "RPBE": 0.31, "range": "0.15 eV, 73% of their mean size (0.02 eV without RPBE)", "signs": "agree"}, "in_rev-vdW-DF2": {"bonded": "O to 1 Mo", "bonded_on_the_clean_face": "O to 1 Mo", "bonds_to_the_slab_Å": {"O5–Mo(s)": [2.24]}, "own_bonds_Å": {"C1–H2": 1.1, "C1–H3": 1.1, "C1–H4": 1.09, "C1–O5": 1.45, "O5–H6": 0.98}, "bader_charge_e": 0.0, "bader_charges_e": {"C1": 0.44, "H2": 0.03, "H3": 0.03, "H4": 0.05, "O5": -1.11, "H6": 0.57}, "work_function_eV": {"the_layer_alone": 4.43, "with_it": 3.91}, "wavenumbers_cm-1": "72 96 104 136 180 255 380 958 1035 1127 1279 1409 1433 1441 2946 3021 3059 3533", "to_the_nearest_spectators_Å": ["H2–Br(l) 3.12", "H4–Br(l) 3.21", "H6–Br(l) 3.37"], "structure_Å": "C1 0.00 0.00 3.34; H2 -0.94 0.55 3.49; H3 0.62 0.02 4.25; H4 -0.21 -1.04 3.06; O5 0.75 0.58 2.25; H6 0.96 1.52 2.42; Mo(s) 0.52 0.43 0.02; Br(l) -3.47 -0.59 2.07; Br(l) -1.47 -3.83 2.10; Br(l) -1.59 3.69 2.07"}, "run_times": ["a search for a fragment's layers with the learned potential PET-MAD (78 atoms): 1,186 s on 16 vCPUs (AMD EPYC).", "anneals by molecular dynamics, and relaxations with a learned potential, and not DFT (70 atoms): 137 s on one shared H100.", "relaxations with a learned potential, and not DFT, 2 runs (70 to 76 atoms): 1 to 2 s each on one shared H100.", "rev-vdW-DF2 relaxation of a slab in our DFT code, 10 runs (70 to 76 atoms): 35 to 411 s each on 16 vCPUs (AMD EPYC, Intel Xeon).", "rev-vdW-DF2 single point on a slab in our DFT code, with a search for lower electronic states, 4 runs (70 to 76 atoms): 18 to 619 s each on 16 vCPUs (AMD EPYC, Intel Xeon).", "a search for a fragment's poses with the learned potential PET-MAD (70 atoms): 112 s on 16 vCPUs (AMD EPYC).", "a search for a fragment's poses among spectators with the learned potential PET-MAD (76 atoms): 265 s on 16 vCPUs (Intel Xeon).", "r²SCAN+rVV10 single point on a slab in our DFT code, with a search for lower electronic states, 2 runs (70 to 76 atoms): 139 to 232 s each on 16 vCPUs (AMD EPYC).", "optB88-vdW single point on a slab in our DFT code, with a search for lower electronic states, 2 runs (70 to 76 atoms): 65 to 75 s each on 16 vCPUs (AMD EPYC, Intel Xeon).", "RPBE single point on a slab in our DFT code, with a search for lower electronic states, 2 runs (70 to 76 atoms): 48 to 63 s each on 16 vCPUs (AMD EPYC, Intel Xeon).", "rev-vdW-DF2 force constants of an adsorbate by finite differences in our DFT code (76 atoms): 1,166 s on 16 vCPUs (AMD EPYC)."]}